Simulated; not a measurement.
{"material": "P4/nmm LaOBr(001) on Fm-3m NiSi₂(110)", "what": "A dielectric film's permittivity, and the inverse capacitance of its ideal interface, calculated in r²SCAN+rVV10", "check_against_measurements": "The interface capacitance from this method failed its check against measurements, so it is only an ideal, abrupt interface's and shouldn't be taken for a real device's. On six measured capacitors it did worse than guessing, being about 60 m²/F too low for two of amorphous Al₂O₃, for which sapphire stood in, and from 7 too low to 9 too high for the others. The permittivities were far better than guessing, but also missed the bars that were set beforehand: the static one through a few crystals with soft modes, and the electronic one narrowly.", "cell": {"method": "Both lattices are from r²SCAN+rVV10 in VASP, and the electrode is strained to fit the film. This is the pair's smallest fit, whose faces needn't be those that would grow. The learned potential PET-MAD, with D3's dispersion, relaxed 32 placings and chose the endings and how the two lie. r²SCAN+rVV10 in our DFT code then relaxed the stack to 0.01 eV/Å, within any symmetry that it nearly had, and with the electrode's last 3 Å held where that potential left it. The DFT runs have no spin. It wasn't searched for unstable modes, and nothing tests whether the two would react.", "film": {"bulk_lattice_lengths_A": [4.143, 4.143, 7.401], "atoms": 180, "thickness_between_outer_atoms_A": 35.3, "plane_at_the_interface_before_relaxing": "6 Br"}, "electrode": {"bulk_lattice_lengths_A": [5.375, 5.375, 5.375], "atoms": 75, "thickness_between_outer_atoms_A": 7.7, "plane_at_the_interface_before_relaxing": "5 Ni and 10 Si", "strain_in_the_plane": "+3.4% and −2.5%"}, "shortest_distance_across": "3.43 Å, from the electrode's Ni to the film's Br"}, "definitions": "The permittivity is along the film's normal. For a film of thickness t, 1/C per area is t/(ε ε₀) plus this one interface's inverse capacitance, and a capacitor's other interface adds its own. t counts from where the film would begin if all its atoms had the density of its middle, and each Å by which that plane is moved into the film adds 11.29/ε m²/F. A negative value only means that the film acts thinner than t. The added oxide thickness is the same quantity in Å of SiO₂. The electrode's imperfect screening is included. A small part of that, the Fermi level's rise within its bands, was worked out from its levels outside the program. Here t counts from 2.48 Å above the electrode's highest atom. Our DFT code's own output counts t from the input's dielectric_boundary, midway between the two sides, and lacks that small part, so it prints another value.", "with_relaxed_ions": {"method": "r²SCAN+rVV10, with electrons drawn in by a charged sheet over the film. The ions relax in its field, at 0 K, with the film free along its normal and in shear but clamped in its plane. Constant forces cancel those that the first relaxation left.", "program": "our DFT code", "no_value": "It ran out of memory."}, "with_frozen_ions": {"method": "r²SCAN+rVV10, on 3×3 k-points with 0.15 eV of Gaussian smearing. A charged sheet over the film draws in 3×10¹² electrons per cm², and the values come from a straight line through the potential's change in the film. The ions are frozen.", "program": "Our DFT code (PAW, 500 eV)", "known_error": "The permittivity was 5% too high on average, against 36 measured crystals. This inverse capacitance wasn't compared with measurements. A k-mesh twice as fine moved it by up to 0.3 m²/F on ten electrodes. VASP repeated it within 0.5 on five of the six stacks that had a value in both codes.", "errors_from_the_lines_bend_and_any_leak_alone": {"permittivity": 0.002, "inverse_capacitance_m2_per_F": 0.03}, "electronic_permittivity": 4.27, "inverse_interface_capacitance_m2_per_F": 8.8, "added_oxide_thickness_A": 3.0}, "bulk_crystal": {"method": "The dielectric response of the film's bulk crystal in r²SCAN+rVV10, along the film's normal, at 0 K and in a fixed cell", "program": "our DFT code", "known_error": "Against measurements, the electronic value was 5% too high on average (41 crystals). The static one was a median of 5% off (43), but up to 60% too high where a mode is soft, and over three times too high in rutile.", "pressure_at_this_lattice_GPa": 0.1, "static_permittivity": 11.1, "electronic_permittivity": 4.27}, "structure": {"about": "As relaxed above. The first 180 atoms are the film's.", "cell_in_the_plane_A": [[4.143, 8.287], [-8.287, 8.287]], "symbols": "Br La O O La Br Br La O O La Br Br La O O La Br Br La O O La Br Br La O O La Br Br La O O La Br Br La O O La Br Br La O O La Br Br La O O La Br Br La O O La Br Br La O O La Br Br La O O La Br Br La O O La Br Br La O O La Br Br La O O La Br Br La O O La Br Br La O O La Br Br La O O La Br Br La O O La Br Br La O O La Br Br La O O La Br Br La O O La Br Br La O O La Br Br La O O La Br Br La O O La Br Br La O O La Br Br La O O La Br Br La O O La Br Br La O O La Br Br La O O La Br Ni Si Si Ni Si Si Ni Si Si Ni Si Si Ni Si Si Ni Si Si Ni Si Si Ni Si Si Ni Si Si Ni Si Si Ni Si Si Ni Si Si Ni Si Si Ni Si Si Ni Si Si Ni Si Si Ni Si Si Ni Si Si Ni Si Si Ni Si Si Ni Si Si Ni Si Si Ni Si Si Ni Si Si Ni Si Si", "positions_A": "-2.01 4.10 52.30; -4.08 6.18 50.72; -4.08 4.10 49.53; -2.01 6.18 49.53; -2.01 4.10 48.33; -4.08 6.18 46.84; -2.01 4.10 44.80; -4.08 6.18 43.30; -4.08 4.10 42.11; -2.01 6.18 42.11; -2.01 4.10 40.91; -4.08 6.18 39.42; -2.01 4.10 37.38; -4.08 6.18 35.89; -4.08 4.10 34.69; -2.01 6.18 34.69; -2.01 4.10 33.50; -4.08 6.18 32.01; -2.01 4.10 29.97; -4.09 6.18 28.47; -4.09 4.11 27.28; -2.01 6.18 27.28; -2.01 4.10 26.08; -4.08 6.18 24.59; -2.01 4.11 22.55; -4.08 6.18 21.06; -4.09 4.11 19.87; -2.01 6.18 19.86; -2.02 4.11 18.67; -4.09 6.17 17.10; -2.01 8.25 52.30; -4.08 10.32 50.72; -4.08 8.25 49.53; -2.01 10.32 49.53; -2.01 8.25 48.33; -4.08 10.32 46.84; -2.01 8.25 44.80; -4.08 10.32 43.30; -4.08 8.25 42.11; -2.01 10.32 42.11; -2.01 8.25 40.91; -4.08 10.32 39.42; -2.01 8.25 37.38; -4.08 10.32 35.89; -4.08 8.25 34.69; -2.01 10.32 34.69; -2.01 8.25 33.50; -4.08 10.32 32.01; -2.01 8.25 29.97; -4.09 10.32 28.47; -4.09 8.25 27.28; -2.01 10.32 27.28; -2.01 8.25 26.08; -4.09 10.32 24.59; -2.01 8.25 22.55; -4.09 10.32 21.06; -4.08 8.25 19.86; -2.01 10.32 19.87; -2.02 8.25 18.67; -4.08 10.32 17.12; -2.01 12.39 52.30; -4.08 14.46 50.72; -4.08 12.39 49.53; -6.16 6.18 49.53; -2.01 12.39 48.33; -4.08 14.46 46.84; -2.01 12.39 44.80; -4.08 14.46 43.30; -4.08 12.39 42.11; -2.01 14.46 42.11; -2.01 12.39 40.91; -4.08 14.46 39.42; -2.01 12.39 37.38; -4.08 14.46 35.89; -4.08 12.39 34.69; -2.01 14.46 34.69; -2.01 12.39 33.50; -4.08 14.46 32.01; -2.01 12.39 29.97; -4.09 14.46 28.47; -4.09 12.39 27.28; -2.01 14.46 27.28; -2.01 12.39 26.08; -4.09 14.46 24.59; -2.01 12.39 22.55; -4.09 14.46 21.06; -4.09 12.39 19.87; -6.16 6.18 19.87; -2.01 12.40 18.68; -4.09 14.47 17.10; -6.16 8.25 52.30; 0.06 2.03 50.72; -8.23 8.25 49.53; -6.16 10.32 49.53; -6.16 8.25 48.33; 0.06 2.03 46.84; -6.16 8.25 44.80; 0.06 2.03 43.30; 0.06 -0.04 42.11; -6.16 10.32 42.11; -6.16 8.25 40.91; 0.06 2.03 39.42; -6.16 8.25 37.38; 0.06 2.03 35.89; 0.06 -0.04 34.69; -6.16 10.32 34.69; -6.16 8.25 33.50; 0.06 2.03 32.01; -6.16 8.25 29.97; 0.06 2.03 28.47; 0.06 -0.04 27.28; -6.16 10.32 27.28; -6.16 8.25 26.08; 0.06 2.03 24.59; -6.16 8.25 22.55; 0.06 2.03 21.05; -4.09 16.53 19.87; -6.15 10.32 19.87; -6.16 8.24 18.68; 0.07 2.02 17.14; 2.13 4.10 52.30; 0.06 6.18 50.72; 0.06 4.10 49.53; 2.13 6.18 49.53; 2.13 4.10 48.33; 0.06 6.18 46.84; 2.13 4.10 44.80; 0.06 6.18 43.30; 0.06 4.10 42.11; 2.13 6.18 42.11; 2.13 4.10 40.91; 0.06 6.18 39.42; 2.13 4.10 37.38; 0.06 6.18 35.89; 0.06 4.10 34.69; 2.13 6.18 34.69; 2.13 4.10 33.50; 0.06 6.18 32.01; 2.13 4.10 29.97; 0.06 6.18 28.47; 0.06 4.10 27.28; 2.13 6.18 27.28; 2.13 4.10 26.08; 0.06 6.18 24.59; 2.13 4.11 22.55; 0.06 6.18 21.06; 0.06 4.11 19.86; 2.12 6.18 19.86; -6.15 12.39 18.67; 0.05 6.17 17.04; 2.13 8.25 52.30; 0.06 10.32 50.72; 0.06 8.25 49.53; -2.01 2.03 49.53; 2.13 8.25 48.33; 0.06 10.32 46.84; 2.13 8.25 44.80; 0.06 10.32 43.30; 0.06 8.25 42.11; 2.13 10.32 42.11; 2.13 8.25 40.91; 0.06 10.32 39.42; 2.13 8.25 37.38; 0.06 10.32 35.89; 0.06 8.25 34.69; 2.13 10.32 34.69; 2.13 8.25 33.50; 0.06 10.32 32.01; 2.13 8.25 29.97; 0.06 10.32 28.47; 0.06 8.25 27.28; 2.13 10.32 27.28; 2.13 8.25 26.08; 0.06 10.32 24.59; 2.13 8.25 22.55; 0.06 10.32 21.05; 0.06 8.24 19.86; 2.13 10.32 19.87; 2.13 8.25 18.67; 0.06 10.33 17.14; -5.88 9.41 6.11; 0.08 1.64 6.00; -1.06 3.92 6.00; -0.49 2.78 8.03; 0.54 4.87 7.89; -6.49 10.65 7.89; -5.87 9.41 9.83; 0.14 1.54 9.83; -1.11 4.03 9.84; -0.49 2.78 11.65; 0.54 4.87 11.78; -6.49 10.64 11.76; -5.88 9.41 13.57; 0.08 1.65 13.65; -1.06 3.89 13.67; -0.07 6.10 6.11; -2.40 6.62 6.00; -3.54 8.90 6.00; -2.98 7.75 8.03; -1.95 9.84 7.89; -0.69 7.33 7.89; -0.07 6.10 9.84; -2.35 6.51 9.84; -3.60 9.00 9.84; -2.97 7.76 11.66; -1.95 9.84 11.76; -0.69 7.32 11.78; -0.07 6.10 13.61; -2.42 6.64 13.67; -3.54 8.88 13.67; -2.56 11.07 6.11; -4.89 11.59 6.00; 2.26 5.58 6.00; -5.46 12.73 8.03; -4.43 14.81 7.89; -3.18 12.30 7.89; -2.56 11.07 9.83; -4.84 11.49 9.84; 2.20 5.68 9.84; -5.46 12.73 11.66; -4.43 14.81 11.77; -3.18 12.30 11.77; -2.56 11.07 13.57; -4.90 11.60 13.67; 2.27 5.56 13.67; 3.24 7.76 6.11; 0.91 8.27 6.00; -0.23 10.55 6.00; 0.34 9.41 8.03; -2.77 3.21 7.89; 2.62 8.99 7.89; 3.24 7.75 9.83; 0.96 8.17 9.84; -0.29 10.66 9.83; 0.34 9.41 11.65; -2.77 3.21 11.76; 2.62 8.98 11.76; 3.23 7.76 13.57; 0.91 8.31 13.67; -0.23 10.54 13.65; -3.39 4.44 6.11; -1.58 13.25 6.00; -6.86 7.24 6.00; -2.15 14.38 8.03; -5.26 8.18 7.89; -4.01 5.67 7.89; -3.39 4.44 9.83; -1.53 13.14 9.84; -6.91 7.34 9.84; -2.15 14.38 11.67; -5.26 8.18 11.76; -4.00 5.67 11.77; -3.38 4.44 13.57; -1.59 13.26 13.68; -6.85 7.23 13.67"}, "run_times": ["structure search with the learned potential PET-MAD and D3 (255 atoms): 409 s on 16 vCPUs (AMD EPYC).", "r²SCAN+rVV10 relaxation of the stack in our DFT code (255 atoms): 1,220 s on 32 vCPUs (AMD EPYC).", "r²SCAN+rVV10 gating of the stack in our DFT code, with no result, 2 runs: 738 to 5,864 s each on 60 vCPUs (Intel Xeon).", "r²SCAN+rVV10 gating of the stack with frozen ions in our DFT code (255 atoms): 1,863 s on 60 vCPUs (Intel Xeon).", "r²SCAN+rVV10 dielectric response of the bulk crystal in our DFT code (6 atoms): 66 s on 16 vCPUs (Intel Xeon)."]}